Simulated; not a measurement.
{"formula": "CaRuO4", "space_group": "P-1", "property": "refractive index and optical absorption", "method": {"name": "r²SCAN by independent particles, moved to HSE06's gap, without excitons, local fields, phonons or spin–orbit coupling", "program": "dft", "known_error": "We have no test on magnets, and in our tests on 54 other crystals with direct gaps over 1.2 eV, it missed the refractive index measured below the gap by 3% on average."}, "notes": ["The onsets share the error of HSE06's gap. In our one test on a magnet of a 4d or 5d metal HSE06's gap was about 2 eV wider than the measured one, and in 44 magnetic insulators of 3d metals it missed by 0.7 eV on average.", "The remaining notes are on the crystal's structure and ground state.", "r²SCAN can choose the wrong magnetic order, or give one to a crystal that really has none."], "caution": "Some of these results are doubtful; see the notes after them.", "structure": {"cell": {"a": 5.057, "b": 5.333, "c": 6.475, "alpha": 111.15, "beta": 107, "gamma": 93.1}, "sites": [["Ca", "2i", 0.1125, 0.352, 0.2359], ["Ru", "2i", 0.3864, 0.1353, 0.7136], ["O", "2i", 0.1267, 0.3006, 0.5902], ["O", "2i", 0.2209, 0.058, 0.9002], ["O", "2i", 0.2961, 0.6467, 0.0876], ["O", "2i", 0.452, 0.7981, 0.5565]], "relaxed_in": "r²SCAN", "starting_structure": "a calculated one from the Alexandria database"}, "values": {"refractive_index_at_long_wavelengths": 2.32, "electronic_permittivity": 5.38, "refractive_index_at_589_nm": 2.53, "refractive_index_at_589_nm_by_polarisation": {"at 44° from b": 2.42, "at 36° from c": 2.49, "at 13° from a": 2.67}, "birefringence_at_long_wavelengths": 0.153, "birefringence_at_589_nm": 0.245, "abbe_number": null, "onset_of_direct_absorption_at_1_per_μm_eV": 2.34, "onset_above_band_gap_eV": 0.06, "onset_of_direct_absorption_at_10_per_μm_eV": 2.65, "direct_absorption_at_589_nm_per_μm": 0, "efficiency_of_an_ideal_solar_cell_0.5_μm_thick_by_direct_absorption_percent": 15.1}, "ground_state": {"method": "r²SCAN", "program": "dft", "energy_above_hull_meV_per_atom": 14, "magnetic_order": "antiferromagnetic"}, "notes_on_the_results": {"notes": ["Every transition is moved up by 1.32 eV, which makes the least direct gap 2.30 eV, as in HSE06. That is also its band gap, to within 0.02 eV.", "The transition across r²SCAN's least direct gap is forbidden or nearly so: its Kane energy 2|p|²/m is under 0.01 eV. No transition at that point up to 3.0 eV higher has a mean Kane energy of 1 eV.", "The polarisations' onsets lie close together: their spread, from where one reaches 1 per μm to where all do, is 0.05 eV.", "Up to 9 eV, the mean ε₂, smoothed, has peaks of 3.0 at 2.8 eV, 7.0 at 4.2 eV and 6.7 at 7.3 eV.", "The mean index rises by 0.3665 from 656 to 486 nm, for an Abbe number of 4.2, which doesn't count, since the crystal absorbs at or near those wavelengths.", "Sunlight (AM1.5G) offers 9.3 mA/cm² above the band gap of 2.28 eV, of which a film 500 nm thick on a mirror, with no reflection at its front, absorbs 8.3. With only the radiative loss of a perfect absorber with that gap, a film's efficiency would be 15.1%. That is as uncertain as the absorption near the edge.", "The shift exceeds the gap that it corrects, so the strength of the absorption near the edge is uncertain. Where that absorption is strong, the index is uncertain too, even at long wavelengths. In a magnet one shift for all transitions is crude, and those within an ion's own shell, which colour many such crystals, are missing.", "The remaining notes are on the crystal's structure and ground state.", "The crystal's relaxation began in space group I4_1/a with 12 atoms in the primitive cell, and didn't keep that symmetry.", "Another structure of this formula, one from OQMD in space group Pbcn, lies 10 meV per atom below the crystal.", "Without a U, the gap in r²SCAN of a compound with moments on an open d shell can be several times too narrow.", "The ground state leaves out spin–orbit coupling, which is strong on Ru, and can change or remove the moments, and with them the order and any gap."]}, "run_times": {"this_property": ["HSE06 single point with band energies (24 atoms, 24 k-points, bands at 5 k-points, spin-polarised): 60 s on 16 vCPUs (AMD EPYC).", "r²SCAN single point with independent-particle optics, 2 runs (24 atoms, 128 k-points, spin-polarised): 35 s (1 k-point for the optics, 71 empty bands) and 18 min (108 empty bands) on 16 vCPUs (AMD EPYC).", "Together these used 5.2 vCPU-hours."]}}